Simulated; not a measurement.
{"formula": "Mn2TiGa", "space_group": "Fm-3m", "property": "orbital make-up of the electronic states", "method": {"name": "r²SCAN, with Löwdin's projections of the states", "program": "our DFT code", "known_error": "In our tests on 61 crystals, our DFT code and VASP agreed within 0.05 eV on a centre and 1 point on a share nine times in ten, but another choice of orbitals often changes a share by 10 to 60% of itself, and typically moves a centre by 0.1 eV, or by 0.3 for an early metal's d and 0.7 for a metal's p."}, "notes": ["Our DFT code projects the states on free atoms' orbitals, made orthogonal by Löwdin's method, and our own script averages over energy, so counts and shares are approximate.", "A shell's centre is the mean energy of the middle 80% of its filled states, over all its element's atoms, and its marks are the means around their 10% and 90% points. Its count includes its share of the bonds, so a formally empty shell has one too.", "Energies are from the Fermi level, and states are counted down to −12 eV, or −17 for Ti 3d, Ga 4s and Ga 4p. A shell may have gaps between its marks, so its centre is a mean and needn't be a level. Weight in a distant band can pull a mark far out, and the centre too.", "Densities of states are of both spins, and are converged to about 5%, except beside narrow peaks and in dips. Those at the Fermi level are averaged over about 0.1 eV, so beside a steep edge they take in its tail.", "The rest of the states lies in shells that aren't named, such as most elements' outer s, or in no orbital, as between the atoms. Most metals' empty p shells aren't projected on, so their neighbours' counts and shares take in part of that weight.", "The remaining notes are on the crystal's structure and ground state.", "r²SCAN can give a metal moments that are too large, or that the real one lacks, and can choose the wrong order.", "r²SCAN's large moments on Mn made several metals' volumes over 5% too large in our tests."], "values": {"filled_shells": {"Mn 3d": {"electrons_per_atom": 5.7, "centre_eV": -2.38, "lower_mark_eV": -3.8, "upper_mark_eV": -0.6}, "Ti 3d": {"electrons_per_atom": 3.1, "centre_eV": -1.43, "lower_mark_eV": -4.1, "upper_mark_eV": -0.3}, "Ga 4s": {"electrons_per_atom": 1.3, "centre_eV": -7.33, "lower_mark_eV": -8.6, "upper_mark_eV": -3.6}, "Ga 4p": {"electrons_per_atom": 2.9, "centre_eV": -3.1, "lower_mark_eV": -5.1, "upper_mark_eV": -0.8}}, "states_at_the_fermi_level_per_eV_per_atom": 0.69, "mean_states_per_eV_per_atom_in_ranges_from_the_fermi_level": {"−1.5 to 0 eV": 0.9, "−0.3 to 0 eV": 0.77, "0 to 0.3 eV": 0.69, "0 to 1.5 eV": 0.63}, "shares_at_the_fermi_level_percent": {"Mn 3d": 51, "Ti 3d": 24, "Ga 4p": 12, "Ga 4s": 1, "the rest": 12}, "states_at_the_fermi_level_per_eV_per_atom_of_its_element": {"Mn 3d": 0.71, "Ti 3d": 0.66, "Ga 4s": 0.033, "Ga 4p": 0.33}}, "structure": {"cell": {"a": 6.108}, "sites": [["Mn", "8c", 0.25, 0.25, 0.25], ["Ti", "4a", 0, 0, 0], ["Ga", "4b", 0.5, 0.5, 0.5]], "relaxed_in": "r²SCAN", "starting_structure": "a calculated one from the Open Quantum Materials Database"}, "ground_state": {"method": "r²SCAN", "program": "our DFT code", "energy_above_hull_meV_per_atom": 15, "magnetic_order": "ferrimagnetic"}, "notes_on_the_results": {"notes": ["Within 1.5 eV of the Fermi level the density of states, per eV and atom and averaged over about 0.1 eV, is highest (1.36) at −0.55 eV. It stays above half of that from −0.97 to +0.23 eV. Within 1.5 eV of the Fermi level it is lowest (0.34) at +0.75 eV."]}, "run_times": {"this_property": ["Our DFT code, r²SCAN single point with density of states (4 atoms, 10×10×10 k-mesh, 19×19×19 k-mesh for the density of states, spin-polarised): 41 s on 4 vCPUs (Intel Xeon)."]}}